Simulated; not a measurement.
{"formula": "Na2LiCuF6", "space_group": "P2_1/c", "property": "relaxed structure and formation energy", "method": {"name": "r²SCAN", "program": "dft", "known_error": "On oxides and halides in our tests, it missed measured formation enthalpies by 0.07 eV per atom and volumes by 1% on average. Its competing phases and elements may have used any of our builds. Put on one zero, their energies agreed within 0.13 meV per atom in nine of ten, but about one magnetic run in fifty ended in another state."}, "notes": ["The hull is built from a list of measured and predicted phases of these elements, in the same method. Most of those were relaxed by a learned potential and then loosely by DFT, which in a few left the potential's cell as it was.", "In our tests the cohesive energies of 22 transition metals missed by 0.4 eV per atom on average, and a compound carries its elements' errors in proportion.", "A label such as F1 counts that element's sites, in the structure's order.", "The formation energy is relative to bcc Na, bcc Li, fcc Cu and F₂ molecules.", "Our list of phases has no other structure of this formula, so none was compared.", "Its gap is called direct or indirect in the zone of the magnetic cell, which is twice as large as the crystal's primitive cell and folds its bands.", "r²SCAN can choose the wrong magnetic order, or give one to a crystal that really has none."], "caution": "Some of these results are doubtful; see the notes after them.", "structure": {"cell": {"a": 5.264, "b": 5.431, "c": 9.151, "beta": 124.93}, "sites": [["Na", "4e", 0.2345, 0.057, 0.7492], ["Li", "2a", 0, 0, 0], ["Cu", "2d", 0.5, 0, 0.5], ["F", "4e", 0.1644, 0.1955, 0.4541], ["F", "4e", 0.26, 0.7132, 0.451], ["F", "4e", 0.3491, 0.0271, 0.2575]], "relaxed_in": "r²SCAN", "before_relaxation": {"source": "a calculated one from the Alexandria database", "space_group": "P2_1/c", "cell": {"a": 5.373, "b": 5.536, "c": 9.348, "beta": 124.93}, "sites": [["Na", "4e", 0.2355, 0.0553, 0.7491], ["Li", "2a", 0, 0, 0], ["Cu", "2d", 0.5, 0, 0.5], ["F", "4e", 0.1634, 0.1958, 0.4534], ["F", "4e", 0.2592, 0.7127, 0.4501], ["F", "4e", 0.3505, 0.0292, 0.2578]]}}, "values": {"formation_energy_eV_per_atom": -2.566, "energy_above_hull_meV_per_atom": 0, "cohesive_energy_eV_per_atom": 3.86, "band_gap_eV": 2.16, "gap_is_direct": false, "least_direct_gap_eV": 2.17, "density_g_per_cm3": 3.57, "volume_Å3_per_atom": 10.72, "magnetic_order": "antiferromagnetic", "kind_of_order_is_decided_in_this_method": true, "net_moment_μB_per_formula_unit": 0.0, "dimensions_of_bonding": 3, "is_polar": false, "nearest_neighbours_Å": {"Cu–F": 1.89, "Li–F": 2.0, "Na–F": 2.27}, "neighbours": {"Na": "8 F at 2.27 to 2.64 Å [1 more F at 3.07 Å]", "Li": "6 F (2 at 2.00, 2 at 2.02 and 2 at 2.03 Å) [LiF₆ octahedron]", "Cu": "6 F at 1.89 Å [CuF₆ octahedron]", "F1": "1 Cu at 1.89 Å, 1 Li at 2.02 Å and 3 Na (1 at 2.30, 1 at 2.50 and 1 at 2.62 Å)", "F2": "1 Cu at 1.89 Å, 1 Li at 2.03 Å and 3 Na (1 at 2.30, 1 at 2.50 and 1 at 2.64 Å)", "F3": "1 Cu at 1.89 Å, 1 Li at 2.00 Å and 2 Na at 2.27 and 2.33 Å"}, "shortest_distances_of_other_pairs_Å": {"Na–Li": 3.05, "Na–Cu": 3.06, "Na–Na": 3.68, "Li–Cu": 3.75}, "lowest_mixture_of_other_formulas": [{"formula": "Na3CuF6", "space_group": "P2_1/c", "share_of_atoms": 0.667, "formation_energy_eV_per_atom": -2.532, "structure_is_from": "the Materials Project"}, {"formula": "Li3CuF6", "space_group": "R3", "share_of_atoms": 0.333, "formation_energy_eV_per_atom": -2.603, "structure_is_from": "our own calculations"}], "energy_above_that_mixture_meV_per_atom": -11}, "notes_on_the_results": {"notes": ["DFT reaches this structure both by itself and after a learned potential has taken the relaxation's first steps. No distortion of lower symmetry was looked for, except any that an order of spins or orbitals brings, so the crystal may be unstable against one.", "The lowest orders that were compared lie within 1 meV per magnetic atom of each other, so in this method the crystal would order only below about 10 K, if at all, unless other pairs of spins couple more strongly.", "Through its 8 F, Na shares faces with 1 Li and 1 Cu, edges with 4 Na, 2 Li and 2 Cu, and corners with 6 Na, 1 Li and 1 Cu. Through its 6 F, Li shares faces with 2 Na, edges with 4 Na, and corners with 2 Na and 6 Cu. Through its 6 F, Cu shares faces with 2 Na, edges with 4 Na, and corners with 2 Na and 6 Li.", "Without a U, the gap in r²SCAN of a compound with moments on an open d shell can be several times too narrow."]}, "run_times": {"relaxation_and_ground_state": ["The learned potential PET-MAD, first guess at the structure, which DFT may not use (20 atoms): 13 s on 4 vCPUs (Intel Xeon).", "r²SCAN single point, 8 runs (20 atoms): from 10 s (36 k-points, spin-polarised, light settings) to 20 s (48 k-points, spin-polarised) on 4 vCPUs, summing to 1.9 min.", "r²SCAN single point, 11 runs (spin-polarised): from 4 s (40 atoms, 18 k-points, light settings) to 71 s (40 atoms, 96 k-points) on 16 vCPUs, summing to 2.9 min.", "r²SCAN relaxation, 2 runs (20 atoms, spin-polarised): 13 s (36 k-points, 5 steps) and 26 s (90 k-points, 6 steps) on 16 vCPUs (Intel Xeon).", "r²SCAN single point with band energies, 2 runs (40 atoms, 96 k-points, spin-polarised): 49 s (bands at 52 k-points) and 54 s (bands at 70 k-points) on 16 vCPUs (AMD EPYC).", "Together these used 92 vCPU-minutes."]}}